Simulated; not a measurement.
{"property": "formation energy and charge levels of a defect in a 2D semiconductor or insulator", "host": "monolayer GaS (GaSe type)", "formula": "GaS", "defect": "Ga on a site of S beside a vacancy on a site of S in the same plane of atoms", "symbol": "Ga_S–v_S", "series": ["Atoms on a site of S, beside a vacancy on a site of S in the same plane of atoms, in monolayer GaS, with what is put in changing", "Monolayers with Ga on the site of an anion beside a vacancy on the site of an anion in the same plane of atoms, with the host changing"], "method": "Plane-wave PAW DFT in our DFT code, on a free-standing monolayer that repeats only in its plane, with no symmetry and no vibrations. r²SCAN+rVV10 made 74 rough relaxations in a cell of 48 sites at one k-point, from different sites, remade bonds, random moves and net spins, and from the lowest neutral shapes among 120 relaxations in a learned potential. The search had no starts from the learned potential PET-MAD. In 3,051 other cases its starts gave a neutral form over 0.1 eV (4% of a typical gap) below the other first starts' in 1.0%, and such a form of another defect in 2.4%. That test covered only neutral states. r²SCAN+rVV10 relaxed the lowest few at each charge in the main cell of 144 sites at Γ, and HSE06, which has no dispersion here, relaxed the lowest few of those, and each charge's shape at the next. r²SCAN+rVV10 also tried HSE06's lowest. rev-vdW-DF2 relaxed only r²SCAN+rVV10's lowest, or failing that HSE06's. Each of these three functionals has its own lattice, which is held. Forces were brought under 0.025 eV/Å. The charges from −2 to +2 were tried. The screened hybrid is a single point on HSE06's structure. It is r²SCAN with a share of exact exchange that follows the sheet's calculated screening, from 15% at short range to 100% at long range. Spin–orbit coupling is only in the values that name it, which are single points with any moment along the normal. Each listed charge's lowest state in the main cell was tested by our DFT code's search for lower electronic states. A charged cell is corrected to a lone defect by our own form of the dielectric-slab correction (after Komsa and others, Phys. Rev. X 4, 031044), with r²SCAN+rVV10's static polarisabilities and the far atoms' potentials.", "lab_check_and_known_error": "This kind missed its lab check for levels, sites and ionisation energies, and passed it for the type of doping. The levels were measured by tunnelling in Mo and W dichalcogenides on substrates, while these sheets are free, and are themselves uncertain by 0.1 to 0.35 eV. With spin–orbit shifts added, HSE06's one-electron levels missed 21 measured depths by 0.30 eV on average (14% of the gap, against a mark of 10%), mostly by being shallower, and ordered 87% of clearly different pairs rightly. Its charge transition levels missed 12 by 0.29 eV (15%), the screened hybrid's by 0.27 (14%), and both ordered only 55% rightly. HSE06 had the measured type of doping in 24 of 26 cases, and the site, shape or spin in 10 of 14, some of them measured on thicker crystals, and two hosts' ionisation energies missed by 3% on average. Before doubtful measurements were set aside those were 25 of 29, 10 of 15 and, for three hosts, 6%. No formation energy was checked against a measurement. In r²SCAN+rVV10, and mostly in Mo and W dichalcogenides, a cell about twice as large moved formation energies and levels by 0.02 eV on average (under 1% of the mean energy or gap), though a shallow carrier's can move by 0.2. In that functional VASP repeated 49 formation energies to 0.02 eV on average (0.7% of their mean size), and 99 levels to under 0.01 eV (0.3% of the gap). In 59 cases from across this kind, a search with three times the starts found an HSE06 state that was over 0.1 eV lower (4% of a typical gap) at 10 of 195 charges, by up to 0.85 eV, though at none in a Mo or W dichalcogenide.", "definitions": "A defect counts as named while its guests stay near their sites and no other atom leaves its own by most of a bond. Other defects of the same atoms, such as swaps, weren't searched in full. Charge transition levels are thermodynamic, between the lowest shapes and spins found at each charge, and include the weakly screened energy of charging a sheet in vacuum. Of the band gaps, only the screened hybrid's and G₀W₀'s have that energy too, so a level just beyond another method's edge (a negative depth) can be inside a free sheet's gap. The screened hybrid's depths can be a few tenths of an eV too large, as its gap is mostly wider than G₀W₀'s and lacks spin–orbit coupling. A substrate or a dielectric would narrow the gap, and make donors and acceptors shallower. A carrier spreads over the cell if its mean weight on the outer half of the atoms is over 60% of that on all. A charge that is only such a carrier isn't counted, and a method that doesn't hold a charge has no value for its levels. A defect that is positive at mid-gap acts as a donor, and one that is negative as an acceptor, while a neutral one may still be a deep trap. There two charges are given where a level lies within 0.1 eV, and a neutral defect's spread carrier counts as given up. The screening length is 2π times the in-plane polarisability. One-electron levels are Kohn–Sham eigenvalues above that method's valence band, aligned by the far atoms with no charge correction. They're among the ten bands on either side of the last filled one, less those that spread over the cell. Without spin or spin–orbit coupling each holds two electrons. HSE06's solid reservoirs have r²SCAN+rVV10's cells, which are scaled to its own minimum unless they hold layers, chains or molecules. In a limit that is rich in one of the host's elements, the monolayer sets the other's, and no further compound is considered. A method in which the monolayer is unstable against its elements has no such limits. Heights count from the bent sheet, and nearest atoms are in Å from the defect's middle, with z along the normal. Moments are Hirshfeld's. A small v is a vacancy.", "notes": ["In the screened hybrid the charge +2 isn't listed as stable, since it's the lowest only at Fermi levels where the perfect sheet itself traps carriers, or within 0.05 eV of those."], "host_values": {"lattice_constants_Å": {"HSE06": [3.598], "r²SCAN+rVV10": [3.577], "rev-vdW-DF2": [3.61]}, "bonds_in_HSE06_Å": {"Ga–S": [2.33], "Ga–Ga": [2.46]}, "band_gap_eV": {"HSE06": 3.24, "screened hybrid": 4.29, "r²SCAN+rVV10": 2.81, "rev-vdW-DF2": 2.43, "r²SCAN+rVV10 with spin–orbit coupling": 2.8, "G₀W₀ from r²SCAN, on HSE06's structure": 4.25}, "valence_band_from_the_vacuum_eV": {"HSE06": -6.78, "screened hybrid": -7.34, "r²SCAN+rVV10": -6.49, "rev-vdW-DF2": -6.45, "r²SCAN+rVV10 with spin–orbit coupling": -6.49}, "static_screening_length_in_r²SCAN+rVV10_Å": 32.8, "carriers_trapped_by_the_perfect_sheet": {"about": "In the same cells and methods, the sheet with no defect was searched for a pair of holes or of electrons that traps itself, from joined atoms and broken bonds, and in HSE06 for a single carrier, from a few distortions. A positive depth means that they are lower trapped than in the band, and a negative one that the state is metastable. No barrier to trapping was calculated, and none of this was checked against a measurement.", "states": [{"carriers": "two electrons", "structure_in_HSE06": "Of the host's atoms, these have drawn together: Ga–Ga from 4.36 to 2.71 Å. Of the host's atoms, these have drawn apart: Ga–S from 2.33 to 3.26 Å and Ga–S from 2.33 to 3.27 Å.", "transition": "(0/-2)", "below_the_conduction_band_eV": {"HSE06": -0.64, "screened hybrid": -0.13, "r²SCAN+rVV10": -0.77}}, {"carriers": "a hole", "structure_in_HSE06": "No bond is made or broken. The largest moment is 0.12 μB, on Ga.", "transition": "(+1/0)", "above_the_valence_band_eV": {"HSE06": -0.27, "screened hybrid": 0.25}}, {"carriers": "two holes", "structure_in_HSE06": "Of the host's atoms, these have drawn apart: Ga–Ga from 2.46 to 4.32 Å.", "transition": "(+2/0)", "above_the_valence_band_eV": {"HSE06": -0.43, "screened hybrid": 0.01, "r²SCAN+rVV10": -0.83}}]}, "formation_energy_eV_per_formula_unit": {"HSE06": -1.55, "r²SCAN+rVV10": -1.46, "rev-vdW-DF2": -1.28}}, "formation_energy_when_neutral_eV": {"from solid Ga (Cmce) and α-S": {"HSE06": 6.14, "r²SCAN+rVV10": 6.17, "rev-vdW-DF2": 5.46}, "Ga-rich": {"HSE06": 3.05, "r²SCAN+rVV10": 3.24, "rev-vdW-DF2": 2.9}, "S-rich": {"HSE06": 7.69, "r²SCAN+rVV10": 7.63, "rev-vdW-DF2": 6.74}}, "energy_to_part_it_into_its_two_neutral_defects_eV": {"HSE06": 0.78, "r²SCAN+rVV10": 0.81, "rev-vdW-DF2": 0.75}, "charge_with_the_Fermi_level_at_mid_gap": {"HSE06": "0", "screened hybrid": "0", "r²SCAN+rVV10": "0", "rev-vdW-DF2": "0"}, "charges_stable_within_the_gap": {"HSE06": [1, 0, -1], "screened hybrid": [1, 0, -1, -2]}, "charge_transition_levels": [{"transition": "(+2/+1)", "from_the_vacuum_eV": {"HSE06": -7.08, "screened hybrid": -7.14, "r²SCAN+rVV10": -7.1, "rev-vdW-DF2": -7.12, "r²SCAN+rVV10 with spin–orbit coupling": -7.1}, "above_the_valence_band_eV": {"HSE06": -0.3, "screened hybrid": 0.19, "r²SCAN+rVV10": -0.61, "rev-vdW-DF2": -0.67, "r²SCAN+rVV10 with spin–orbit coupling": -0.61}, "below_the_conduction_band_eV": {"HSE06": 3.54, "screened hybrid": 4.1, "r²SCAN+rVV10": 3.41, "rev-vdW-DF2": 3.1, "r²SCAN+rVV10 with spin–orbit coupling": 3.41}, "notes_on_the_results": {"caution": ["In HSE06 and the screened hybrid the perfect sheet's own level for trapped holes is deeper than this one or within 0.2 eV of it, so in this step the defect holds them little better, if at all."]}}, {"transition": "(+1/0)", "from_the_vacuum_eV": {"HSE06": -5.88, "screened hybrid": -6.03, "r²SCAN+rVV10": -5.92, "rev-vdW-DF2": -5.91, "r²SCAN+rVV10 with spin–orbit coupling": -5.92}, "above_the_valence_band_eV": {"HSE06": 0.89, "screened hybrid": 1.3, "r²SCAN+rVV10": 0.57, "rev-vdW-DF2": 0.54, "r²SCAN+rVV10 with spin–orbit coupling": 0.57}, "below_the_conduction_band_eV": {"HSE06": 2.35, "screened hybrid": 2.99, "r²SCAN+rVV10": 2.23, "rev-vdW-DF2": 1.89, "r²SCAN+rVV10 with spin–orbit coupling": 2.23}}, {"transition": "(0/-1)", "from_the_vacuum_eV": {"HSE06": -4.84, "screened hybrid": -4.9, "r²SCAN+rVV10": -4.83, "rev-vdW-DF2": -4.97, "r²SCAN+rVV10 with spin–orbit coupling": -4.83}, "above_the_valence_band_eV": {"HSE06": 1.93, "screened hybrid": 2.44, "r²SCAN+rVV10": 1.67, "rev-vdW-DF2": 1.48, "r²SCAN+rVV10 with spin–orbit coupling": 1.66}, "below_the_conduction_band_eV": {"HSE06": 1.31, "screened hybrid": 1.86, "r²SCAN+rVV10": 1.14, "rev-vdW-DF2": 0.95, "r²SCAN+rVV10 with spin–orbit coupling": 1.14}}, {"transition": "(-1/-2)", "from_the_vacuum_eV": {"HSE06": -3.44, "screened hybrid": -3.52, "r²SCAN+rVV10": -3.45, "rev-vdW-DF2": -3.64, "r²SCAN+rVV10 with spin–orbit coupling": -3.45}, "above_the_valence_band_eV": {"HSE06": 3.34, "screened hybrid": 3.82, "r²SCAN+rVV10": 3.05, "rev-vdW-DF2": 2.81, "r²SCAN+rVV10 with spin–orbit coupling": 3.04}, "below_the_conduction_band_eV": {"HSE06": -0.1, "screened hybrid": 0.48, "r²SCAN+rVV10": -0.24, "rev-vdW-DF2": -0.38, "r²SCAN+rVV10 with spin–orbit coupling": -0.24}}], "agreement_of_the_methods": "HSE06, r²SCAN+rVV10 and rev-vdW-DF2 agree on the sign of the formation energy from the elements, and span 0.71 eV, or 12% of the largest. HSE06, screened hybrid, r²SCAN+rVV10 and rev-vdW-DF2 agree on its charge at mid-gap. From the vacuum, the 4 functionals' (+2/+1) levels span 0.06 eV, or 2% of HSE06's gap. From the vacuum, the 4 functionals' (+1/0) levels span 0.15 eV, or 5% of HSE06's gap. From the vacuum, the 4 functionals' (0/-1) levels span 0.14 eV, or 4% of HSE06's gap. From the vacuum, the 4 functionals' (-1/-2) levels span 0.20 eV, or 6% of HSE06's gap.", "states": [{"charge": 2, "method": "HSE06", "net_spin_μB": 1, "structure": "One Ga lies 0.29 Å inwards and 1.39 Å sideways from a site of Ga, with 4 Ga at 2.51, 2.55 and 2.60 (×2) Å. From it, that site's other neighbours are 1 S at 3.24 Å. One Ga lies 0.48 Å inwards and 1.10 Å sideways from a site of S, with 1 S at 2.40 Å and 2 Ga at 2.51 and 2.68 Å. From it, that site's other neighbours are 1 Ga at 3.32 Å. A site of S is empty, and around it Ga–Ga is 3.77 Å, against 3.60 Å in the perfect sheet.", "largest_moments_μB": ["Ga 0.19", "Ga 0.17", "Ga 0.12", "Ga 0.11", "Ga 0.07"], "Bader_charges_e": ["Ga +0.01", "Ga +0.37"], "one_electron_levels_in_the_gap_eV": {"HSE06": ["0.32: up, filled, 70% on Ga, 30% on S", "1.58: up, empty, 75% on Ga, 25% on S", "2.17: up, empty, 69% on Ga, 31% on S", "2.68: up, empty, 75% on Ga, 25% on S", "2.99: up, empty, 69% on Ga, 32% on S", "3.09: up, empty, 60% on Ga, 40% on S", "1.10: down, empty, 75% on Ga, 25% on S", "1.69: down, empty, 75% on Ga, 25% on S", "2.20: down, empty, 69% on Ga, 31% on S", "2.77: down, empty, 74% on Ga, 26% on S", "3.09 (×2): down, empty, 62% on Ga, 38% on S"], "r²SCAN+rVV10 with spin–orbit coupling": ["0.17: filled", "0.66: empty", "1.10: empty", "1.18: empty", "1.68: empty", "1.72: empty", "2.22: empty", "2.29: empty", "2.56: empty", "2.63 (×2): empty", "2.66: empty"]}, "charge_correction_eV": 3.11, "nearest_atoms": ["Ga -0.52 1.07 0.82", "Ga 0.22 -1.15 1.75", "S -2.12 -1.38 2.23", "Ga 1.37 2.84 1.10", "Ga 1.23 -3.56 1.16", "Ga -0.56 -0.20 -1.38", "Ga -2.39 2.86 0.99", "Ga 3.32 -0.18 1.07", "Ga 1.24 2.78 -1.46", "Ga -2.34 2.85 -1.53", "Ga -2.31 -3.50 1.22", "S -0.53 1.83 -2.61", "Ga -4.01 -0.32 1.18", "S -4.01 1.77 2.21", "S -0.52 -4.54 2.30", "S 3.04 -4.42 2.28", "S -2.27 4.81 2.18", "S 4.84 -1.34 2.30", "S 1.27 4.83 2.20", "S 3.06 1.76 2.26"]}, {"charge": 1, "method": "HSE06", "net_spin_μB": 0, "structure": "One Ga lies 0.11 Å inwards and 1.27 Å sideways from a site of Ga, with 4 Ga at 2.41, 2.55, 2.58 and 2.67 Å. From it, that site's other neighbours are 1 S at 2.97 Å. One Ga lies 0.47 Å inwards and 0.91 Å sideways from a site of S, with 2 Ga at 2.41 and 2.54 Å and 1 S at 2.51 Å. From it, that site's other neighbours are 1 Ga at 3.10 Å. A site of S is empty, and around it Ga–Ga is 3.68 Å, against 3.60 Å in the perfect sheet.", "Bader_charges_e": ["Ga +0.00", "Ga +0.26"], "one_electron_levels_in_the_gap_eV": {"HSE06": ["0.05: filled, 55% on S, 45% on Ga", "0.52: filled, 73% on Ga, 27% on S", "1.80: empty, 76% on Ga, 24% on S", "2.26: empty, 68% on Ga, 32% on S", "2.94: empty, 73% on Ga, 27% on S"], "r²SCAN+rVV10 with spin–orbit coupling": ["0.38 (×2): filled", "1.28 (×2): empty", "1.78 (×2): empty", "2.46 (×2): empty", "2.72 (×2): empty"]}, "charge_correction_eV": 0.8, "nearest_atoms": ["Ga -0.27 0.63 1.03", "Ga 0.70 -1.44 1.79", "S -1.77 -1.64 2.21", "Ga 1.51 -3.79 1.24", "Ga 1.63 2.50 1.13", "Ga -2.04 2.49 0.96", "Ga -0.30 -0.49 -1.26", "Ga 3.56 -0.49 1.11", "Ga -3.69 -0.63 1.18", "S -1.98 4.47 2.19", "S -3.73 1.46 2.20", "Ga 1.49 2.46 -1.41", "S 5.12 -1.65 2.31", "S 1.55 4.52 2.21", "S 3.34 -4.75 2.31", "S 3.36 1.47 2.30", "S -0.24 -4.87 2.32", "Ga -1.98 -3.78 1.23"], "next_states_found": [{"higher_by_eV": {"HSE06": 0.3}, "net_spin_μB": 2, "structure": "One Ga lies 0.82 Å inwards and 0.39 Å sideways from a site of S, with 3 Ga at 2.50, 2.52 and 2.55 Å. A site of S is empty, and around it Ga–Ga is 2.60, 3.38 and 3.81 Å, against 3.60 Å in the perfect sheet. The two sites are 3.59 Å apart, in one plane of atoms. Of the host's atoms, these have drawn together: Ga–Ga from 3.60 to 2.60 Å."}]}, {"charge": 0, "method": "HSE06", "net_spin_μB": 1, "structure": "One Ga lies 0.57 Å inwards and 0.44 Å sideways from a site of S, with 3 Ga at 2.42, 2.49 and 2.52 Å. A site of S is empty, and around it Ga–Ga is 2.59, 2.96 and 3.57 Å, against 3.60 Å in the perfect sheet. The two sites are 3.60 Å apart, in one plane of atoms. Of the host's atoms, these have drawn together: Ga–Ga from 3.60 to 2.59 Å.", "largest_moments_μB": ["Ga 0.27", "Ga 0.24", "Ga 0.09", "Ga 0.06"], "Bader_charges_e": ["Ga +0.12"], "one_electron_levels_in_the_gap_eV": {"HSE06": ["0.25: up, filled, 56% on Ga, 44% on S", "0.59: up, filled, 73% on Ga, 27% on S", "0.84: up, filled, 73% on Ga, 27% on S", "2.38: up, empty, 70% on Ga, 30% on S", "3.04: up, empty, 72% on Ga, 28% on S", "0.27: down, filled, 57% on Ga, 43% on S", "0.70: down, filled, 74% on Ga, 26% on S", "1.89: down, empty, 76% on Ga, 24% on S", "2.45: down, empty, 69% on Ga, 31% on S", "3.13: down, empty, 69% on Ga, 31% on S"], "r²SCAN+rVV10 with spin–orbit coupling": ["0.17 (×2): filled", "0.48: filled", "0.54: filled", "0.73: filled", "1.44: empty", "1.91: empty", "2.00: empty", "2.58: empty", "2.66: empty"]}, "nearest_atoms": ["Ga -0.83 1.35 1.73", "Ga -0.35 -0.98 1.26", "Ga 2.52 -0.25 1.15", "Ga 0.71 -3.33 1.05", "Ga -2.80 2.81 1.28", "Ga 1.02 2.96 1.19", "S -2.58 -1.42 2.26", "Ga -0.90 -0.44 -1.16", "S 2.51 -4.35 2.21", "S 4.30 -1.32 2.23", "S 2.68 1.77 2.30", "S -2.75 4.89 2.33", "S -4.57 1.74 2.35"]}, {"charge": -1, "method": "HSE06", "net_spin_μB": 0, "structure": "One Ga lies 0.50 Å inwards and 0.34 Å sideways from a site of S, with 3 Ga at 2.37, 2.42 and 2.45 Å. A site of S is empty, and around it Ga–Ga is 2.60, 2.97 and 3.51 Å, against 3.60 Å in the perfect sheet. The two sites are 3.60 Å apart, in one plane of atoms. Of the host's atoms, these have drawn together: Ga–Ga from 3.60 to 2.60 Å.", "Bader_charges_e": ["Ga +0.12"], "one_electron_levels_in_the_gap_eV": {"HSE06": ["0.09: filled, 62% on S, 38% on Ga", "0.43: filled, 59% on Ga, 41% on S", "0.86: filled, 75% on Ga, 25% on S", "1.25: filled, 75% on Ga, 25% on S", "2.55: empty, 69% on Ga, 31% on S"], "r²SCAN+rVV10 with spin–orbit coupling": ["0.08 (×2): filled", "0.32 (×2): filled", "0.73 (×2): filled", "1.18 (×2): filled", "2.10 (×2): empty", "2.79 (×2): empty"]}, "charge_correction_eV": 0.74, "nearest_atoms": ["Ga 0.82 -1.41 1.86", "Ga -1.05 0.10 1.34", "Ga -2.53 2.22 1.09", "Ga 0.86 -3.78 1.40", "Ga 0.98 2.27 1.20", "Ga 2.97 -0.57 1.32", "S -2.57 4.35 2.23", "S -2.63 -1.54 2.31", "S 0.95 4.40 2.23", "Ga -0.86 -0.55 -1.09", "S 2.78 -4.81 2.36", "S 2.86 1.53 2.34"], "next_states_found": [{"higher_by_eV": {"HSE06": 0.43}, "net_spin_μB": 2, "structure": "One Ga lies 0.84 Å inwards and 0.81 Å sideways from a site of S, with 4 Ga at 2.39, 2.50, 2.62 and 2.66 Å. One Ga lies 0.47 Å inwards and 0.62 Å sideways from a site of S, with 3 Ga at 2.39, 2.49 and 2.62 Å. A site of Ga is empty, and around it Ga–S is 4.01 Å, against 4.09 Å in the perfect sheet."}]}, {"charge": -2, "method": "HSE06", "net_spin_μB": 1, "structure": "One Ga lies 0.32 Å outwards and 0.90 Å sideways from a site of Ga, with 4 Ga at 2.40, 2.51, 2.63 and 2.90 Å and 1 S at 2.66 Å. One Ga lies 0.40 Å inwards and 0.42 Å sideways from a site of S, with 3 Ga at 2.40 (×2) and 2.43 Å. A site of S is empty, and around it Ga–Ga is 3.52 Å, against 3.60 Å in the perfect sheet.", "largest_moments_μB": ["Ga 0.30", "Ga 0.12", "Ga 0.11", "S 0.07"], "Bader_charges_e": ["Ga +0.14", "Ga +0.11"], "one_electron_levels_in_the_gap_eV": {"HSE06": ["0.11: up, filled, 61% on S, 39% on Ga", "0.19: up, filled, 60% on S, 40% on Ga", "0.52: up, filled, 57% on Ga, 43% on S", "0.93: up, filled, 74% on Ga, 25% on S", "1.37: up, filled, 75% on Ga, 25% on S", "1.84: up, filled, 69% on Ga, 31% on S", "0.12: down, filled, 61% on S, 39% on Ga", "0.22: down, filled, 60% on S, 40% on Ga", "0.59: down, filled, 60% on Ga, 40% on S", "1.01: down, filled, 75% on Ga, 25% on S", "1.42: down, filled, 74% on Ga, 26% on S", "2.75: down, empty, 70% on Ga, 30% on S"], "r²SCAN+rVV10 with spin–orbit coupling": ["0.12 (×2): filled", "0.18: filled", "0.22: filled", "0.44: filled", "0.49: filled", "0.82: filled", "0.88: filled", "1.31: filled", "1.38: filled", "1.68: filled", "2.27: empty"]}, "charge_correction_eV": 3.04, "nearest_atoms": ["Ga -0.66 0.12 1.63", "Ga 1.11 -1.45 2.00", "Ga -0.39 -0.61 -0.87", "Ga -2.18 2.08 1.23", "Ga 1.20 -3.81 1.45", "Ga 1.33 2.19 1.24", "Ga 3.26 -0.63 1.30", "S -2.38 -1.75 2.44", "S -2.19 4.27 2.28", "Ga -2.26 -3.78 1.38", "S 1.36 4.37 2.26", "S 3.14 -4.88 2.37", "Ga -4.11 -0.78 1.33"]}], "lowest_neutral_shapes_of_the_search": [{"method": "r²SCAN+rVV10, roughly, in the small cell", "above_the_lowest_eV": 0.0, "net_spin_μB": 1, "structure": "One Ga lies 0.05 Å outwards and 0.93 Å sideways from a site of Ga, with 4 Ga at 2.41, 2.51, 2.56 and 2.85 Å and 1 S at 2.53 Å. One Ga lies 0.58 Å inwards and 0.42 Å sideways from a site of S, with 3 Ga at 2.41, 2.46 and 2.49 Å. A site of S is empty, and around it Ga–Ga is 3.51 Å, against 3.58 Å in the perfect sheet."}, {"method": "r²SCAN+rVV10, roughly, in the small cell", "above_the_lowest_eV": 0.59, "net_spin_μB": 1, "structure": "One Ga lies 0.99 Å outwards and 1.23 Å sideways from a site of S, with 1 S at 2.75 Å and 2 Ga at 2.77 and 2.82 Å. From it, that site's other neighbours are 1 Ga at 3.60 Å. A site of S is empty, and around it Ga–Ga is 2.70, 2.80 and 3.32 Å, against 3.58 Å in the perfect sheet. The two sites are 3.57 Å apart, in one plane of atoms. Of the host's atoms, these have drawn together: Ga–Ga from 3.58 to 2.70 Å, Ga–Ga from 3.58 to 2.75 Å and Ga–Ga from 3.58 to 2.80 Å."}, {"method": "r²SCAN+rVV10, roughly, in the small cell", "above_the_lowest_eV": 0.79, "net_spin_μB": 1, "structure": "One Ga lies 0.15 Å inwards and 0.95 Å sideways from a site of Ga, with 4 Ga at 2.46, 2.64, 2.72 and 2.90 Å and 1 S at 2.55 Å. One Ga lies 1.41 Å beyond the sheet's outer plane of atoms, with 2 S at 2.68 and 2.81 Å and 1 Ga at 2.90 Å. A site of S is empty, and around it Ga–Ga is 3.54 Å, against 3.58 Å in the perfect sheet. A site of S is empty, and around it Ga–Ga is 2.68 Å, against 3.58 Å in the perfect sheet. Of the host's atoms, these have drawn together: Ga–Ga from 3.58 to 2.68 Å."}], "run_times": ["r²SCAN+rVV10 single point in our DFT code (48 atoms): 14 s on 4 vCPUs (AMD EPYC).", "r²SCAN+rVV10 rough relaxations of the search, up to eight in turn, in our DFT code, 20 runs (47 atoms): 50 to 1,291 s each on 4 vCPUs (AMD EPYC 9755).", "relaxations with a learned potential, and not DFT (47 atoms): 7 s on one shared H100.", "r²SCAN+rVV10 single point in our DFT code, 7 runs (143 to 144 atoms): 38 to 266 s each on 16 vCPUs (AMD EPYC, AMD EPYC 9755).", "r²SCAN+rVV10 relaxation in our DFT code, 9 runs (143 atoms): 142 to 689 s each on 16 vCPUs (AMD EPYC 9755, AMD EPYC 9845).", "HSE06 single point in our DFT code (144 atoms): 14 s on one H200.", "HSE06 relaxation in our DFT code, 15 runs (143 atoms): 13 to 25 s each on one H100.", "HSE06 search for a lower electronic state in our DFT code, 5 runs (143 atoms): 32 to 36 s each on one H100.", "r²SCAN+rVV10 search for a lower electronic state in our DFT code, 5 runs (143 atoms): 329 to 487 s each on 16 vCPUs (AMD EPYC 9755).", "screened hybrid single point in our DFT code (144 atoms): 35 s on one H200.", "screened hybrid single point with a search for a lower electronic state in our DFT code, 5 runs (143 atoms): 46 to 117 s each on one H100.", "rev-vdW-DF2 single point in our DFT code (144 atoms): 43 s on 16 vCPUs (AMD EPYC).", "rev-vdW-DF2 relaxation with a search for a lower electronic state in our DFT code, 5 runs (143 atoms): 189 to 428 s each on 16 vCPUs (AMD EPYC 9755).", "r²SCAN+rVV10 spin–orbit single point in our DFT code (144 atoms): 12 s on one H200.", "r²SCAN+rVV10 spin–orbit single point with a search for a lower electronic state in our DFT code, 5 runs (143 atoms): 13 to 43 s each on one H100."]}